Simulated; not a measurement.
{"series": "A molecule breaks one of a surface atom's bonds (the etchant: HCl; the proton's relay: none; the surface: Si(100)-(2×1), with one Cl on each dimer atom; the site: 1; the atom's end groups: Cl; the atom's bonds to the solid: 3; the reacting element: C; the kind of bond: one to the solid)", "what_changes": "the bond", "about": "These values are gathered from the members' own records, and the series may have further members that aren't given here. A pair of members is compared in the methods that have both. The methods disagree on it if two put it in opposite orders, each by more than any stated margin, and it's otherwise too close to tell if one is within that margin. Signs are counted likewise. A percentage is null where the mean size is within the margin. Agreement between methods doesn't show that they're right.", "quantities": [{"quantity": "the barrier from the lowest earlier minimum on the surface to the saddle, in eV", "methods_and_checks": ["Plane-wave PAW DFT on slabs in VASP 6.6.1, with no zero-point terms. A learned potential proposed the structures, r²SCAN+rVV10 converged them, and any other method is a single point on those. Where 17 saddles from the same search were set against experiments, mostly for small molecules on silicon and metals, r²SCAN+rVV10's energy from the gas was off by 0.38 eV on average (70% of their mean size), and too low in 16. Against seven measured activation energies of eliminations from silanes, halodisilanes and germanes in the gas, r²SCAN+rVV10 with zero-point terms was off by 0.18 eV on average (8%), and missed our mark on the changes between like reactions (0.28 eV off, or about 100% of their mean size). On those molecules ωB97M-V (7%) and CCSD(T) (5%) met our marks. The highest step of one atom's removal didn't predict the measured activation energies of eight whole etches of Si and SiO₂, and missed our mark. Three of those, all by halogens or their atoms, had a stage for which no path to a stable product was found, and the other five were off by 0.8 eV on average (about 80%). These checks, and any counts of repeated searches, are from calculations in our DFT code, another code. The quickest 26 of 28 steps that were searched afresh in both codes had the same sort of outcome, though in one a search found only a part of the path. Their r²SCAN+rVV10 barriers and other energies differed by a mean 0.018 eV (under 2%), and by at most 0.05 eV but for two reaction energies (0.13 and 0.28 eV), whose searches probably found different products. The other 2 weren't compared. RPBE has no dispersion term, so can put a state that dispersion binds, as it does a large adsorbed molecule, far too high. The methods' agreement is therefore also counted without it. A value “on a cluster” is a hybrid's on the slab, corrected to the named method on a cluster that is cut from it, and so isn't independent of that hybrid's."], "members": [{"member": "to *Si (a back bond), with H going to the reacting atom", "note": "Its own record lists a doubt.", "r²SCAN+rVV10": 1.92, "HSE06-D3(BJ)": 1.99, "rev-vdW-DF2": 1.8, "RPBE": 2.43, "ωB97M-V on a cluster": 2.18}, {"member": "to *SiCl (a dimer bond), with H going to the reacting atom", "note": "A proton is held on the way by the surface's own Cl, so the surface helps this path as a base or a relay would. ", "r²SCAN+rVV10": 1.59, "HSE06-D3(BJ)": 1.63, "rev-vdW-DF2": 1.55, "RPBE": 2.2, "ωB97M-V on a cluster": 1.75}], "agreement": {"margin": 0.03, "all methods but RPBE and ωB97M-V on a cluster": {"on_each_member's_sign": {"agree": 2, "disagree": 0}, "on_each_pair's_order": {"agree": 1, "disagree": 0}}, "all methods": {"on_each_member's_sign": {"agree": 2, "disagree": 0}, "on_each_pair's_order": {"agree": 1, "disagree": 0}}, "HSE06-D3(BJ) against r²SCAN+rVV10": {"on_each_member's_sign": {"agree": 2, "disagree": 0}, "on_each_pair's_order": {"agree": 1, "disagree": 0}, "mean_difference": 0.055, "mean_absolute_difference_as_percent_of_the_mean_size": 3.1, "mean_absolute_difference_in_changes_between_members_as_percent_of_their_mean_size": 9.1}, "rev-vdW-DF2 against r²SCAN+rVV10": {"on_each_member's_sign": {"agree": 2, "disagree": 0}, "on_each_pair's_order": {"agree": 1, "disagree": 0}, "mean_difference": -0.08, "mean_absolute_difference_as_percent_of_the_mean_size": 4.6, "mean_absolute_difference_in_changes_between_members_as_percent_of_their_mean_size": 24.2}, "RPBE against r²SCAN+rVV10": {"on_each_member's_sign": {"agree": 2, "disagree": 0}, "on_each_pair's_order": {"agree": 1, "disagree": 0}, "mean_difference": 0.56, "mean_absolute_difference_as_percent_of_the_mean_size": 31.9, "mean_absolute_difference_in_changes_between_members_as_percent_of_their_mean_size": 30.3}, "ωB97M-V on a cluster against r²SCAN+rVV10": {"on_each_member's_sign": {"agree": 2, "disagree": 0}, "on_each_pair's_order": {"agree": 1, "disagree": 0}, "mean_difference": 0.21, "mean_absolute_difference_as_percent_of_the_mean_size": 12.0, "mean_absolute_difference_in_changes_between_members_as_percent_of_their_mean_size": 30.3}}}, {"quantity": "the largest rise on the whole way from the reactants to the products, any desorption included, in eV", "methods_and_checks": ["Plane-wave PAW DFT on slabs in VASP 6.6.1, with no zero-point terms. A learned potential proposed the structures, r²SCAN+rVV10 converged them, and any other method is a single point on those. Where 17 saddles from the same search were set against experiments, mostly for small molecules on silicon and metals, r²SCAN+rVV10's energy from the gas was off by 0.38 eV on average (70% of their mean size), and too low in 16. Against seven measured activation energies of eliminations from silanes, halodisilanes and germanes in the gas, r²SCAN+rVV10 with zero-point terms was off by 0.18 eV on average (8%), and missed our mark on the changes between like reactions (0.28 eV off, or about 100% of their mean size). On those molecules ωB97M-V (7%) and CCSD(T) (5%) met our marks. The highest step of one atom's removal didn't predict the measured activation energies of eight whole etches of Si and SiO₂, and missed our mark. Three of those, all by halogens or their atoms, had a stage for which no path to a stable product was found, and the other five were off by 0.8 eV on average (about 80%). These checks, and any counts of repeated searches, are from calculations in our DFT code, another code. The quickest 26 of 28 steps that were searched afresh in both codes had the same sort of outcome, though in one a search found only a part of the path. Their r²SCAN+rVV10 barriers and other energies differed by a mean 0.018 eV (under 2%), and by at most 0.05 eV but for two reaction energies (0.13 and 0.28 eV), whose searches probably found different products. The other 2 weren't compared. RPBE has no dispersion term, so can put a state that dispersion binds, as it does a large adsorbed molecule, far too high. The methods' agreement is therefore also counted without it. A value “on a cluster” is a hybrid's on the slab, corrected to the named method on a cluster that is cut from it, and so isn't independent of that hybrid's."], "members": [{"member": "to *Si (a back bond), with H going to the reacting atom", "note": "Its own record lists a doubt.", "r²SCAN+rVV10": 1.92, "HSE06-D3(BJ)": 1.99, "rev-vdW-DF2": 1.8, "RPBE": 2.49, "ωB97M-V on a cluster": 2.18}, {"member": "to *SiCl (a dimer bond), with H going to the reacting atom", "note": "A proton is held on the way by the surface's own Cl, so the surface helps this path as a base or a relay would. ", "r²SCAN+rVV10": 1.59, "HSE06-D3(BJ)": 1.63, "rev-vdW-DF2": 1.55, "RPBE": 2.23, "ωB97M-V on a cluster": 1.75}], "agreement": {"margin": 0.03, "all methods but RPBE and ωB97M-V on a cluster": {"on_each_member's_sign": {"agree": 2, "disagree": 0}, "on_each_pair's_order": {"agree": 1, "disagree": 0}}, "all methods": {"on_each_member's_sign": {"agree": 2, "disagree": 0}, "on_each_pair's_order": {"agree": 1, "disagree": 0}}, "HSE06-D3(BJ) against r²SCAN+rVV10": {"on_each_member's_sign": {"agree": 2, "disagree": 0}, "on_each_pair's_order": {"agree": 1, "disagree": 0}, "mean_difference": 0.055, "mean_absolute_difference_as_percent_of_the_mean_size": 3.1, "mean_absolute_difference_in_changes_between_members_as_percent_of_their_mean_size": 9.1}, "rev-vdW-DF2 against r²SCAN+rVV10": {"on_each_member's_sign": {"agree": 2, "disagree": 0}, "on_each_pair's_order": {"agree": 1, "disagree": 0}, "mean_difference": -0.08, "mean_absolute_difference_as_percent_of_the_mean_size": 4.6, "mean_absolute_difference_in_changes_between_members_as_percent_of_their_mean_size": 24.2}, "RPBE against r²SCAN+rVV10": {"on_each_member's_sign": {"agree": 2, "disagree": 0}, "on_each_pair's_order": {"agree": 1, "disagree": 0}, "mean_difference": 0.605, "mean_absolute_difference_as_percent_of_the_mean_size": 34.5, "mean_absolute_difference_in_changes_between_members_as_percent_of_their_mean_size": 21.2}, "ωB97M-V on a cluster against r²SCAN+rVV10": {"on_each_member's_sign": {"agree": 2, "disagree": 0}, "on_each_pair's_order": {"agree": 1, "disagree": 0}, "mean_difference": 0.21, "mean_absolute_difference_as_percent_of_the_mean_size": 12.0, "mean_absolute_difference_in_changes_between_members_as_percent_of_their_mean_size": 30.3}}}, {"quantity": "the saddle's energy from the gas, in eV", "methods_and_checks": ["Plane-wave PAW DFT on slabs in VASP 6.6.1, with no zero-point terms. A learned potential proposed the structures, r²SCAN+rVV10 converged them, and any other method is a single point on those. Where 17 saddles from the same search were set against experiments, mostly for small molecules on silicon and metals, r²SCAN+rVV10's energy from the gas was off by 0.38 eV on average (70% of their mean size), and too low in 16. Against seven measured activation energies of eliminations from silanes, halodisilanes and germanes in the gas, r²SCAN+rVV10 with zero-point terms was off by 0.18 eV on average (8%), and missed our mark on the changes between like reactions (0.28 eV off, or about 100% of their mean size). On those molecules ωB97M-V (7%) and CCSD(T) (5%) met our marks. The highest step of one atom's removal didn't predict the measured activation energies of eight whole etches of Si and SiO₂, and missed our mark. Three of those, all by halogens or their atoms, had a stage for which no path to a stable product was found, and the other five were off by 0.8 eV on average (about 80%). These checks, and any counts of repeated searches, are from calculations in our DFT code, another code. The quickest 26 of 28 steps that were searched afresh in both codes had the same sort of outcome, though in one a search found only a part of the path. Their r²SCAN+rVV10 barriers and other energies differed by a mean 0.018 eV (under 2%), and by at most 0.05 eV but for two reaction energies (0.13 and 0.28 eV), whose searches probably found different products. The other 2 weren't compared. RPBE has no dispersion term, so can put a state that dispersion binds, as it does a large adsorbed molecule, far too high. The methods' agreement is therefore also counted without it. A value “on a cluster” is a hybrid's on the slab, corrected to the named method on a cluster that is cut from it, and so isn't independent of that hybrid's."], "members": [{"member": "to *Si (a back bond), with H going to the reacting atom", "note": "Its own record lists a doubt.", "r²SCAN+rVV10": 1.75, "HSE06-D3(BJ)": 1.81, "rev-vdW-DF2": 1.64, "RPBE": 2.49, "ωB97M-V on a cluster": 2.02}, {"member": "to *SiCl (a dimer bond), with H going to the reacting atom", "note": "A proton is held on the way by the surface's own Cl, so the surface helps this path as a base or a relay would. ", "r²SCAN+rVV10": 1.43, "HSE06-D3(BJ)": 1.47, "rev-vdW-DF2": 1.41, "RPBE": 2.23, "ωB97M-V on a cluster": 1.61}], "agreement": {"margin": 0.03, "all methods but RPBE and ωB97M-V on a cluster": {"on_each_member's_sign": {"agree": 2, "disagree": 0}, "on_each_pair's_order": {"agree": 1, "disagree": 0}}, "all methods": {"on_each_member's_sign": {"agree": 2, "disagree": 0}, "on_each_pair's_order": {"agree": 1, "disagree": 0}}, "HSE06-D3(BJ) against r²SCAN+rVV10": {"on_each_member's_sign": {"agree": 2, "disagree": 0}, "on_each_pair's_order": {"agree": 1, "disagree": 0}, "mean_difference": 0.05, "mean_absolute_difference_as_percent_of_the_mean_size": 3.1, "mean_absolute_difference_in_changes_between_members_as_percent_of_their_mean_size": 6.3}, "rev-vdW-DF2 against r²SCAN+rVV10": {"on_each_member's_sign": {"agree": 2, "disagree": 0}, "on_each_pair's_order": {"agree": 1, "disagree": 0}, "mean_difference": -0.065, "mean_absolute_difference_as_percent_of_the_mean_size": 4.1, "mean_absolute_difference_in_changes_between_members_as_percent_of_their_mean_size": 28.1}, "RPBE against r²SCAN+rVV10": {"on_each_member's_sign": {"agree": 2, "disagree": 0}, "on_each_pair's_order": {"agree": 1, "disagree": 0}, "mean_difference": 0.77, "mean_absolute_difference_as_percent_of_the_mean_size": 48.4, "mean_absolute_difference_in_changes_between_members_as_percent_of_their_mean_size": 18.7}, "ωB97M-V on a cluster against r²SCAN+rVV10": {"on_each_member's_sign": {"agree": 2, "disagree": 0}, "on_each_pair's_order": {"agree": 1, "disagree": 0}, "mean_difference": 0.225, "mean_absolute_difference_as_percent_of_the_mean_size": 14.2, "mean_absolute_difference_in_changes_between_members_as_percent_of_their_mean_size": 28.1}}}, {"quantity": "the adsorption energy, in eV", "methods_and_checks": ["Plane-wave PAW DFT on slabs in VASP 6.6.1, with no zero-point terms. A learned potential proposed the structures, r²SCAN+rVV10 converged them, and any other method is a single point on those. Where 17 saddles from the same search were set against experiments, mostly for small molecules on silicon and metals, r²SCAN+rVV10's energy from the gas was off by 0.38 eV on average (70% of their mean size), and too low in 16. Against seven measured activation energies of eliminations from silanes, halodisilanes and germanes in the gas, r²SCAN+rVV10 with zero-point terms was off by 0.18 eV on average (8%), and missed our mark on the changes between like reactions (0.28 eV off, or about 100% of their mean size). On those molecules ωB97M-V (7%) and CCSD(T) (5%) met our marks. The highest step of one atom's removal didn't predict the measured activation energies of eight whole etches of Si and SiO₂, and missed our mark. Three of those, all by halogens or their atoms, had a stage for which no path to a stable product was found, and the other five were off by 0.8 eV on average (about 80%). These checks, and any counts of repeated searches, are from calculations in our DFT code, another code. The quickest 26 of 28 steps that were searched afresh in both codes had the same sort of outcome, though in one a search found only a part of the path. Their r²SCAN+rVV10 barriers and other energies differed by a mean 0.018 eV (under 2%), and by at most 0.05 eV but for two reaction energies (0.13 and 0.28 eV), whose searches probably found different products. The other 2 weren't compared. RPBE has no dispersion term, so can put a state that dispersion binds, as it does a large adsorbed molecule, far too high. The methods' agreement is therefore also counted without it. A value “on a cluster” is a hybrid's on the slab, corrected to the named method on a cluster that is cut from it, and so isn't independent of that hybrid's."], "members": [{"member": "to *Si (a back bond), with H going to the reacting atom", "note": "Its own record lists a doubt.", "r²SCAN+rVV10": -0.17, "HSE06-D3(BJ)": -0.17, "rev-vdW-DF2": -0.16, "RPBE": 0.06, "ωB97M-V on a cluster": -0.16}, {"member": "to *SiCl (a dimer bond), with H going to the reacting atom", "r²SCAN+rVV10": -0.16, "HSE06-D3(BJ)": -0.16, "rev-vdW-DF2": -0.15, "RPBE": 0.03, "ωB97M-V on a cluster": -0.15}], "agreement": {"margin": 0.03, "all methods but RPBE and ωB97M-V on a cluster": {"on_each_member's_sign": {"agree": 2, "disagree": 0}, "on_each_pair's_order": {"agree": 0, "disagree": 0, "too_close_to_tell": 1}}, "all methods": {"on_each_member's_sign": {"agree": 0, "disagree": 1, "too_close_to_tell": 1}, "on_each_pair's_order": {"agree": 0, "disagree": 0, "too_close_to_tell": 1}}, "HSE06-D3(BJ) against r²SCAN+rVV10": {"on_each_member's_sign": {"agree": 2, "disagree": 0}, "on_each_pair's_order": {"agree": 0, "disagree": 0, "too_close_to_tell": 1}, "mean_difference": 0.0, "mean_absolute_difference_as_percent_of_the_mean_size": 0.0, "mean_absolute_difference_in_changes_between_members_as_percent_of_their_mean_size": null}, "rev-vdW-DF2 against r²SCAN+rVV10": {"on_each_member's_sign": {"agree": 2, "disagree": 0}, "on_each_pair's_order": {"agree": 0, "disagree": 0, "too_close_to_tell": 1}, "mean_difference": 0.01, "mean_absolute_difference_as_percent_of_the_mean_size": 6.1, "mean_absolute_difference_in_changes_between_members_as_percent_of_their_mean_size": null}, "RPBE against r²SCAN+rVV10": {"on_each_member's_sign": {"agree": 0, "disagree": 1, "too_close_to_tell": 1}, "on_each_pair's_order": {"agree": 0, "disagree": 0, "too_close_to_tell": 1}, "mean_difference": 0.21, "mean_absolute_difference_as_percent_of_the_mean_size": 127.3, "mean_absolute_difference_in_changes_between_members_as_percent_of_their_mean_size": null}, "ωB97M-V on a cluster against r²SCAN+rVV10": {"on_each_member's_sign": {"agree": 2, "disagree": 0}, "on_each_pair's_order": {"agree": 0, "disagree": 0, "too_close_to_tell": 1}, "mean_difference": 0.01, "mean_absolute_difference_as_percent_of_the_mean_size": 6.1, "mean_absolute_difference_in_changes_between_members_as_percent_of_their_mean_size": null}}}, {"quantity": "the reaction energy, in eV", "methods_and_checks": ["Plane-wave PAW DFT on slabs in VASP 6.6.1, with no zero-point terms. A learned potential proposed the structures, r²SCAN+rVV10 converged them, and any other method is a single point on those. Where 17 saddles from the same search were set against experiments, mostly for small molecules on silicon and metals, r²SCAN+rVV10's energy from the gas was off by 0.38 eV on average (70% of their mean size), and too low in 16. Against seven measured activation energies of eliminations from silanes, halodisilanes and germanes in the gas, r²SCAN+rVV10 with zero-point terms was off by 0.18 eV on average (8%), and missed our mark on the changes between like reactions (0.28 eV off, or about 100% of their mean size). On those molecules ωB97M-V (7%) and CCSD(T) (5%) met our marks. The highest step of one atom's removal didn't predict the measured activation energies of eight whole etches of Si and SiO₂, and missed our mark. Three of those, all by halogens or their atoms, had a stage for which no path to a stable product was found, and the other five were off by 0.8 eV on average (about 80%). These checks, and any counts of repeated searches, are from calculations in our DFT code, another code. The quickest 26 of 28 steps that were searched afresh in both codes had the same sort of outcome, though in one a search found only a part of the path. Their r²SCAN+rVV10 barriers and other energies differed by a mean 0.018 eV (under 2%), and by at most 0.05 eV but for two reaction energies (0.13 and 0.28 eV), whose searches probably found different products. The other 2 weren't compared. RPBE has no dispersion term, so can put a state that dispersion binds, as it does a large adsorbed molecule, far too high. The methods' agreement is therefore also counted without it. A value “on a cluster” is a hybrid's on the slab, corrected to the named method on a cluster that is cut from it, and so isn't independent of that hybrid's."], "members": [{"member": "to *Si (a back bond), with H going to the reacting atom", "note": "Its own record lists a doubt.", "r²SCAN+rVV10": -0.24, "HSE06-D3(BJ)": -0.28, "rev-vdW-DF2": -0.16, "RPBE": 0.66, "ωB97M-V on a cluster": -0.28}, {"member": "to *SiCl (a dimer bond), with H going to the reacting atom", "r²SCAN+rVV10": -1.41, "HSE06-D3(BJ)": -1.43, "rev-vdW-DF2": -1.26, "RPBE": -0.4, "ωB97M-V on a cluster": -1.41}], "agreement": {"margin": 0.03, "all methods but RPBE and ωB97M-V on a cluster": {"on_each_member's_sign": {"agree": 2, "disagree": 0}, "on_each_pair's_order": {"agree": 1, "disagree": 0}}, "all methods": {"on_each_member's_sign": {"agree": 1, "disagree": 1}, "on_each_pair's_order": {"agree": 1, "disagree": 0}}, "HSE06-D3(BJ) against r²SCAN+rVV10": {"on_each_member's_sign": {"agree": 2, "disagree": 0}, "on_each_pair's_order": {"agree": 1, "disagree": 0}, "mean_difference": -0.03, "mean_absolute_difference_as_percent_of_the_mean_size": 3.6, "mean_absolute_difference_in_changes_between_members_as_percent_of_their_mean_size": 1.7}, "rev-vdW-DF2 against r²SCAN+rVV10": {"on_each_member's_sign": {"agree": 2, "disagree": 0}, "on_each_pair's_order": {"agree": 1, "disagree": 0}, "mean_difference": 0.115, "mean_absolute_difference_as_percent_of_the_mean_size": 13.9, "mean_absolute_difference_in_changes_between_members_as_percent_of_their_mean_size": 6.0}, "RPBE against r²SCAN+rVV10": {"on_each_member's_sign": {"agree": 1, "disagree": 1}, "on_each_pair's_order": {"agree": 1, "disagree": 0}, "mean_difference": 0.955, "mean_absolute_difference_as_percent_of_the_mean_size": 115.8, "mean_absolute_difference_in_changes_between_members_as_percent_of_their_mean_size": 9.4}, "ωB97M-V on a cluster against r²SCAN+rVV10": {"on_each_member's_sign": {"agree": 2, "disagree": 0}, "on_each_pair's_order": {"agree": 1, "disagree": 0}, "mean_difference": -0.02, "mean_absolute_difference_as_percent_of_the_mean_size": 2.4, "mean_absolute_difference_in_changes_between_members_as_percent_of_their_mean_size": 3.4}}}]}